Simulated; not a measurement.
{"formula": "Ba3MgIr2O9", "space_group": "P6_3/mmc", "property": "band gap", "method": {"name": "HSE06, without phonons or spin–orbit coupling", "program": "dft", "known_error": "In our one test on a magnet of a 4d or 5d metal HSE06's gap was about 2 eV wider than the measured one, and in 44 magnetic insulators of 3d metals it missed by 0.7 eV on average."}, "notes": ["Whether the gap is direct is judged in the zone of the magnetic cell, which is twice as large as the crystal's primitive cell and folds its bands.", "HSE06 with spin–orbit coupling isn't set up here for magnets.", "Spin–orbit coupling, which is left out, may change this gap.", "An atomic sphere holds only a third to three quarters of a 4d or 5d ion's spin.", "The remaining notes are on the crystal's structure and ground state.", "Without a U, r²SCAN can turn an insulating oxide or halide with moments into a metal.", "The magnetic orders were compared without spin–orbit coupling, which is strong on Ir, and can change which is lowest.", "r²SCAN can give a metal moments that are too large, or that the real one lacks, and can choose the wrong order."], "caution": "Some of these results are doubtful; see the notes after them.", "values": {"band_gap_eV": 1.0, "gap_type": "indirect", "least_direct_gap_eV": 1.09, "band_gap_with_spin_orbit_eV": null, "sizes_of_the_largest_moments_within_atomic_spheres_μB": {"Ir": 0.69, "O": 0.17}}, "structure": {"cell": {"a": 5.759, "c": 14.18}, "sites": [["Ba", "2b", 0, 0, 0.25], ["Ba", "4f", "1/3", "2/3", 0.0849], ["Mg", "2a", 0, 0, 0], ["Ir", "4f", "1/3", "2/3", 0.6602], ["O", "6h", 0.5099, 0.0198, 0.25], ["O", "12k", 0.1728, 0.3456, 0.5832]], "relaxed_in": "r²SCAN", "starting_structure": "a calculated one from the Materials Project"}, "ground_state": {"method": "r²SCAN", "program": "dft", "energy_above_hull_meV_per_atom": 6, "band_gap_eV": 0.0, "band_gap_with_spin_orbit_eV": 0.0, "magnetic_order": "antiferromagnetic"}, "notes_on_the_results": {"notes": ["HSE06's state is the lower of two that were found with the d or f orbitals filled differently, by 9 meV per atom.", "HSE06 can hold up moments and open a false gap in a compound of a 4d or 5d metal that is really a metal, as many ruthenates and molybdates are.", "The structure was relaxed as a metal's, since r²SCAN leaves it no gap.", "The remaining notes are on the crystal's structure and ground state.", "Spin–orbit coupling takes the ground state's density of states at the Fermi level from 0.18 to 0.54 per eV per atom. So large a change may come from a sharp peak, and is then unreliable.", "By the formula's charges, its Ir has four 5d electrons, and in an octahedron spin–orbit coupling usually leaves such an ion with no moment (J = 0). So the real crystal may well have no moments on Ir, and no order of them. In our tests K₂OsBr₆ and Ba₂YIrO₆ kept their moments even with the coupling, though both are really non-magnetic (Warzanowski et al., doi:10.1103/PhysRevB.108.125120, 2023; and Hammerath et al., arXiv:1707.06027, 2017).", "Spin–orbit coupling takes the ground state's largest spin moment from 0.34 to 0.23 μB."]}, "run_times": {"this_property": ["HSE06 single point with band energies (60 atoms, 8 k-points, bands at 5 k-points, spin-polarised): 2.0 min on 32 vCPUs (AMD EPYC).", "PBEsol+U single point, 3 runs (60 atoms, 4 k-points, spin-polarised): 27 to 30 s each on 4 vCPUs (AMD EPYC), summing to 85 s.", "PBEsol+U search for the lowest filling of the orbitals (60 atoms, 4 k-points, spin-polarised, light settings): 16 min on 16 vCPUs (AMD EPYC).", "PBEsol+U single point (60 atoms, 4 k-points, spin-polarised): 2.2 min on 4 vCPUs (AMD EPYC).", "HSE06 single point with band energies, 2 runs (60 atoms, 8 k-points, spin-polarised): 34 min (bands at 5 k-points) and 36 min (bands at 7 k-points) on 32 vCPUs (AMD EPYC).", "Together these used 43 vCPU-hours."]}}